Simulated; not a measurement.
{"formula": "MgZnGa4", "space_group": "Pmmm", "property": "electric field gradients and quadrupole couplings", "method": {"name": "r²SCAN", "program": "dft", "known_error": "In our tests on 74 crystals, 83 quadrupole couplings of various elements lay typically 10% from the measured ones, and within 25% four times in five, though small ones can be far off."}, "notes": ["The gradients are for atoms at rest. Vzz is the tensor's principal value of largest size. A coupling is the size of eQVzz/h, for the isotope's tabulated quadrupole moment Q (Stone, IAEA, INDC(NDS)-0833, 2021). A site's number counts its element's sites in the structure's order."], "caution": "Some of these results are doubtful; see the notes after them.", "structure": {"cell": {"a": 3.116, "b": 3.905, "c": 8.609}, "sites": [["Mg", "1a", 0, 0, 0], ["Zn", "1h", 0.5, 0.5, 0.5], ["Ga", "2q", 0, 0, 0.3412], ["Ga", "2t", 0.5, 0.5, 0.1853]], "relaxed_in": "r²SCAN", "starting_structure": "a calculated one from the Alexandria database"}, "values": {"sites": {"Mg": {"Vzz_1e21_V_per_m2": 0.42, "asymmetry": 0.34, "isotope": "25Mg", "quadrupole_coupling_size_MHz": 2.0, "highest_NQR_line_MHz": 0.588}, "Zn": {"Vzz_1e21_V_per_m2": -2.24, "asymmetry": 0.74, "isotope": "67Zn", "quadrupole_coupling_size_MHz": 6.6, "highest_NQR_line_MHz": 1.82}, "Ga1": {"Vzz_1e21_V_per_m2": 3.15, "asymmetry": 0.42, "Vzz_axis": "along a", "isotope": "69Ga", "quadrupole_coupling_size_MHz": 13.0, "highest_NQR_line_MHz": 6.7}, "Ga2": {"Vzz_1e21_V_per_m2": 2.06, "asymmetry": 0.4, "Vzz_axis": "along a", "isotope": "69Ga", "quadrupole_coupling_size_MHz": 8.54, "highest_NQR_line_MHz": 4.38}}}, "ground_state": {"method": "r²SCAN", "program": "dft", "energy_above_hull_meV_per_atom": 112, "magnetic_order": "none"}, "notes_on_the_results": {"notes": ["At Ga2, a coarser mesh of k-points changes the gradient by 7%.", "By Löwdin's projections, Ga1's p orbital along the axis of Vzz holds 0.66 electrons, and the two across it 0.79 each on average; Ga2's p orbital along the axis of Vzz holds 0.70 electrons, and the two across it 0.82 each on average. These counts move charge from anions to cations, so they compare only between sites with like neighbours, and to about 0.03 electron. In our tests an imbalance of under 0.2 electron followed the gradient poorly.", "At Mg and Zn, a coarser mesh of k-points may change the gradient by up to a quarter, or by 0.04 × 10²¹ V/m² where it is small.", "The remaining notes are on the crystal's structure and ground state.", "The crystal's relaxation began in space group P2/m with 6 atoms in the primitive cell, and ended within 0.03 Å of the higher symmetry of space group Pmmm."]}, "run_times": {"this_property": ["r²SCAN single point with electric field gradients (6 atoms, 3,724 k-points): 18 s on 16 vCPUs (AMD EPYC).", "r²SCAN single point with electric field gradients (6 atoms, 1,800 k-points): 28 s on 4 vCPUs (AMD EPYC).", "r²SCAN single point (6 atoms, 792 k-points): 20 s on 4 vCPUs (AMD EPYC).", "Together these used 8.0 vCPU-minutes."]}}